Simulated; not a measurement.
{"formula": "Cs3NdPm2S6", "space_group": "C2/m", "property": "Bader charges", "method": {"name": "r²SCAN+rVV10, with Bader's analysis of the density", "program": "our DFT code", "known_error": "In our tests on ten compounds of lanthanides with 4f in the core, our DFT code's charge on the lanthanide was 0.03 to 0.08 e higher than VASP's, and no other element's differed by more."}, "notes": ["A Bader charge is not an oxidation state: in a salt it's usually smaller, and in an alloy it also counts how the atoms share the space.", "Our own script averages the atoms' charges, and gives any maximum of the density on a bond between two like atoms of a non-metal or metalloid to those atoms.", "The remaining notes are on the crystal's structure and ground state.", "Nd and Pm are calculated as trivalent, with their 4f electrons held in the core, so those moments and levels are left out. Their PAW files are pslibrary's, regenerated with an added f projector that was set by agreement with VASP.", "The gap in r²SCAN+rVV10 is usually too narrow, but the 4f levels that are left out, above all Pr's and Tb's, can really lie inside a wide gap, and make the real one narrower still."], "structure": {"cell": {"a": 7.25, "b": 12.557, "c": 8.405, "beta": 106.7}, "sites": [["Cs", "2a", 0, 0, 0], ["Cs", "4g", 0, 0.3336, 0], ["Nd", "2d", 0, 0.5, 0.5], ["Pm", "4h", 0, 0.1667, 0.5], ["S", "4i", 0.2275, 0, 0.6878], ["S", "8j", 0.2303, 0.3324, 0.688]], "relaxed_in": "r²SCAN+rVV10", "starting_structure": "a calculated one from the Alexandria database"}, "values": {"mean_charges_e": {"Cs": 0.79, "Nd": 1.97, "Pm": 1.96, "S": -1.37}, "mean_basin_volumes_Å3": {"Cs": 36.3, "Nd": 19.4, "Pm": 18.8, "S": 33.5}}, "ground_state": {"method": "r²SCAN+rVV10", "program": "our DFT code", "energy_above_hull_meV_per_atom": 3, "magnetic_order_without_4f_moments": "none"}, "run_times": {"this_property": ["Our DFT code, r²SCAN+rVV10 single point with Bader charges (12 atoms, 100 k-points): 25 s on 16 vCPUs (Intel Xeon)."]}}